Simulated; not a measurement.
{"formula": "AgGaO2", "space_group": "R-3m", "property": "point defect", "of": {"defect": "N on O's site"}, "method": {"name": "r²SCAN supercell at one k-point, searched from several starting structures in PBEsol, corrected for its size, and set against HSE06's band edges, with the energies of the states that are stable or nearly so from a larger supercell of 140 atoms", "program": "VASP 6.6.1, with our DFT code for the band edges and the permittivity, and pydefect 0.10.1 for the correction", "known_error": "Twenty-four acceptors' levels were 0.26 eV from measured ones on average, and mostly too deep; formation energies were 0.5 eV off for Schottky and Frenkel pairs, nearly all in halides, and a like calculation of neutral oxygen vacancies was 0.8 eV off; those tests had no larger supercell, with which 21 acceptors' error fell from 0.22 to 0.16 eV."}, "notes": ["Charges from +1 to −1 were calculated, in a supercell of 72 atoms whose images lie 9.7 Å apart. There, at one mean-value k-point, away from Γ, VASP relaxed ten defect structures with PBEsol, and then, with r²SCAN, the best at each charge that the defect held. A relaxation stops, often at its first step in the second functional, once it is predicted to gain under 4 meV more in the first or 8 meV in the second, and that gain is counted. One that runs out of steps may have up to 50 meV left. The size correction (after Kumagai and Oba) uses a static permittivity of 8.3 to 11.8 by axis.", "The remaining notes are on the crystal's structure and ground state.", "r²SCAN puts Cu's and Ag's filled d levels too high, so such a compound's gap is typically 0.8 to 1.5 eV too narrow, and can close."], "caution": "Some of these results are doubtful; see the notes after them.", "values": {"host_band_gap_eV": 2.02, "stable_charges": [0, -1], "further_charges_may_be_stable": true, "transition_levels": [{"charges": "0/-1", "above_valence_band_eV": null, "below_conduction_band_eV": null}], "formation_energy_with_fermi_level_at_valence_band_top_eV": {"+1": 5.52, "0": null, "-1": 5.53}, "formation_energy_with_fermi_level_in_mid_gap_eV": 4.52, "growth_for_these_energies": {"chemical_potentials_from_elements_at_0_K_eV": {"N": -1.03, "O": -0.95}, "in_equilibrium_with": ["elemental Ag", "N₂ gas at 1000 K and 1 bar", "solid Ga₂O₃ from the Materials Project"]}, "unpaired_electrons": {"0": 1, "-1": 0}}, "structure": {"cell": {"a": 2.984, "c": 18.626}, "sites": [["Ag", "3a", 0, 0, 0], ["Ga", "3b", 0, 0, 0.5], ["O", "6c", 0, 0, 0.1128]], "relaxed_in": "r²SCAN", "starting_structure": "a calculated one from the Open Quantum Materials Database"}, "ground_state": {"method": "r²SCAN", "program": "our DFT code", "energy_above_hull_meV_per_atom": 0, "magnetic_order": "none"}, "notes_on_the_results": {"notes": ["Aligned by the mean electrostatic potential, HSE06's valence-band top lies 0.67 eV below r²SCAN's, and its conduction-band bottom 0.26 eV above r²SCAN's, whose gap is 1.09 eV with the supercell's settings. Unless it is said below, a deep level stays put while those edges move, so its depth changes by that edge's shift.", "With r²SCAN, VASP also relaxed the states that are stable or nearly so in a larger supercell, of 140 atoms whose images lie 12.9 Å apart, and corrected them likewise. That changed their energies by −0.01 eV at 0 and 0.00 eV at −1. The results include those changes, while the structures, the relaxation that follows a capture and any other state's energy are the first cell's. Counting from the valence-band top, the first cell alone gave (0/−1) at 0.94 eV. Not all of that is settled.", "It isn't clear whether one of its orbitals shifts with a band edge from r²SCAN to HSE06, which leaves its acceptor level (between 0.59 and 0.94 eV above the valence-band top) unsettled.", "At a charge of −1, it has 3 Ga at 1.96 Å and 1 Ag at 2.03 Å, where O had 3 Ga at 1.99 Å and 1 Ag at 2.10 Å. At a charge of 0, with one unpaired electron and 32% of the atoms' spin on one Ag and one N, it has 3 Ga at 1.97 Å and 1 Ag at 2.02 Å, where O had 3 Ga at 1.99 Å and 1 Ag at 2.10 Å.", "By these energies the crystal can't form from O₂ at 1000 K and 1 bar (−1.10 eV for O), so the growth that needs the least of that gas is taken, whether or not it is the best.", "At a charge of 0 the defect can capture an electron from the conduction-band bottom, which frees 1.08 eV. Its luminescence isn't settled, since its level (0/−1) turns on whether one of its orbitals moves with a band edge, which is in doubt, so these numbers are only for information. The atoms then move, by 0.5 amu^½ Å in mass-weighted distance, and give 0.18 eV to phonons, so the emission peaks at 0.89 eV. Of that relaxation, 0.14 eV is the correction for the cell's size, mostly for the ions' polarisation beyond it. The motion and its forces are only those within the cell. They relax too little within the cell for the phonons' energy to be told from noise, but by a classical estimate the band is 0.23 eV wide at half its height at 300 K. As it came, that energy is 65 meV, for a Huang–Rhys factor of 2.8, which is only for information. The two states' parabolas cross 1.1 eV up, which is the classical barrier to capture without light. Any error in HSE06's gap passes into these energies.", "These numbers aren't settled, and are only for information. With the Fermi level at the valence-band top, the formation energy came out at 4.59 eV at a charge of 0. Counted from the valence-band top, the runs put the level (0/−1) at 0.94 eV.", "At a charge of +1, where it isn't stable, the last carriers may be the band's own, which only so small a cell holds near the defect. Only the nearest neighbours are listed, so longer bonds may be left out."]}, "run_times": {"this_property": ["Our DFT code, r²SCAN single point (4 atoms, 256 k-points): 5 s on 4 vCPUs (AMD EPYC).", "Our DFT code, HSE06 single point with band energies (4 atoms, 432 k-points, bands at 1 k-point): 19 s on 16 vCPUs (AMD EPYC).", "Our DFT code, r²SCAN single point with band energies (4 atoms, 400 k-points, bands at 4 k-points): 6 s on 4 vCPUs (AMD EPYC).", "Our DFT code, r²SCAN DFPT Γ-point phonons, permittivity and Born charges with their ground state (4 atoms, 432 k-points, further k-points of its own for the field's response): 28 s on 4 vCPUs (AMD EPYC).", "pydefect, finite-size charge corrections, 16 runs: 2 to 3 s each on 4 vCPUs (Intel Xeon), summing to 36 s.", "Its runs, timed or not, include those on the perfect crystal, and any on an element, but not those behind its hull of competing phases."]}}